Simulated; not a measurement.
{"formula": "SrTi(PO4)2", "space_group": "C2/m", "property": "large polarons", "method": {"name": "r²SCAN, by Fröhlich's model and Feynman's solution of it, from the band masses, the Born charges and the vibrations at Γ", "program": "dft", "known_error": "In our tests on six simple semiconductors and halides, the electrons' coupling lay within 20% of the value that follows from measurements in five (listed by Devreese, arXiv:cond-mat/0004497) and was half of it in CuCl (whose measured phonon we took from memory), and holes, edges of d or f bands and compounds of Pb, Bi or Po weren't tested."}, "notes": ["Masses are in electron masses, at the polar phonons' energy from each band edge, and α is the Fröhlich coupling. The model leaves out short-range forces, which can trap a carrier whatever its α.", "Here k is in the reciprocal vectors of the cell that is given.", "The remaining notes are on the crystal's structure and ground state.", "In a wide-gap oxide of Ti, V, Nb, Ta, Mo or W, the gap in r²SCAN is typically 0 to 15% below the measured edge of absorption, by our tests."], "caution": "Some of these results are doubtful; see the notes after them.", "values": {"electron_frohlich_coupling": null, "electron_polaron_binding_meV": null, "electron_polaron_mass_m_e": null, "hole_frohlich_coupling": null, "hole_polaron_binding_meV": null, "hole_polaron_mass_m_e": null, "mean_longitudinal_polar_phonon_meV": 50}, "structure": {"cell": {"a": 8.115, "b": 5.209, "c": 7.36, "beta": 93.5}, "sites": [["Sr", "2a", 0, 0, 0], ["Ti", "2c", 0, 0, 0.5], ["P", "4i", 0.3653, 0, 0.7183], ["O", "4i", 0.228, 0, 0.5654], ["O", "4i", 0.3053, 0, 0.908], ["O", "8j", 0.0269, 0.2581, 0.308]], "relaxed_in": "r²SCAN", "starting_structure": "a calculated one from the Materials Project"}, "ground_state": {"method": "r²SCAN", "program": "dft", "energy_above_hull_meV_per_atom": 0, "magnetic_order": "none"}, "notes_on_the_results": {"notes": ["ε∞ is 3.34 and ε₀ is too large to be sure of, and 1/ε∞ − 1/ε₀, as a mean over directions, is 0.252. The longitudinal polar modes that screen most lie between 7 and 145 meV. One mean stands for them only roughly.", "Electrons, at the zone-boundary point k = (1, 0, 0): the conductivity mass is 2.6, and α uses ⟨√m⟩² = 4.5. Summed over the polar modes, α is 9.39, and with a mean phonon of 53 meV the length √(ħ/2mω) is 4.0 Å. The polaron is bound by 644 meV, and its mass is 2100. With the band's anisotropy, the coupling is taken to add to the polaron's mass as α = 15.08 would in a round band. By direction and band, the masses run from about 1.1 to 20 or more, so one mass stands for them only roughly. The polaron's binding and mass are unsure, since so strongly coupled a carrier may well trap itself and hop, which a large polaron's model doesn't describe. None of these numbers for the electrons counts as a value, since in r²SCAN another valley at Γ, or a flat stretch of the band, lies within 0.05 eV of their edge, and the model leaves that out.", "Holes, at a point near k = (0.2, 0, −0.37): the conductivity mass is 2.4, and α uses ⟨√m⟩² = 3.2. Summed over the polar modes, α is 8.09, and with a mean phonon of 52 meV the length √(ħ/2mω) is 4.8 Å. The polaron is bound by 510 meV, and its mass is 600. With the band's anisotropy, the coupling is taken to add to the polaron's mass as α = 11.74 would in a round band. By direction and band, the masses run from about 1.3 to 49 or more, so one mass stands for them only roughly. The polaron's binding and mass are unsure, since so strongly coupled a carrier may well trap itself and hop, which a large polaron's model doesn't describe. None of these numbers for the holes counts as a value, since in r²SCAN another valley at the zone-boundary point k = (1, 0, 0), or a flat stretch of the band, lies within 0.05 eV of their edge, and the model leaves that out."]}, "run_times": {"this_property": ["r²SCAN DFPT Γ-point phonons, permittivity and Born charges with their ground state (12 atoms, 64 k-points, further k-points of its own for the field's response): 13 s on 16 vCPUs (AMD EPYC).", "r²SCAN single point with band energies, 6 runs (12 atoms, 64 k-points): from 8 s to 13 s (both of those: bands at 5 k-points) on 4 vCPUs, summing to 62 s.", "r²SCAN single point with band energies (12 atoms, 64 k-points, bands at 197 k-points): 6 s on 16 vCPUs (AMD EPYC).", "Together these used 9.2 vCPU-minutes."]}}